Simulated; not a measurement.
{"formula": "TlAg3Cl2F6", "space_group": "C2/m", "property": "electric field gradients and quadrupole couplings", "method": {"name": "r²SCAN", "program": "dft", "known_error": "In our tests on 74 crystals, none a known magnet or with a U, 83 quadrupole couplings lay typically 10% from the measured ones, but small ones can be far off, and in four salts with nearly degenerate d orbitals Fe's Mössbauer splittings were mostly 1.6 to 3 times too large."}, "notes": ["The gradients are for atoms at rest. Vzz is the tensor's principal value of largest size. A coupling is the size of eQVzz/h, for the isotope's tabulated quadrupole moment Q (Stone, IAEA, INDC(NDS)-0833, 2021). A site's number counts its element's sites in the structure's order.", "Spin–orbit coupling is left out, which can move the gradients at and beside Tl. In our tests it moved some heavy elements' by next to nothing, and Bi's in Bi₂Se₃ by over half.", "We haven't compared a gradient at Tl with measurement, so the known error doesn't cover it.", "The gradients are those of the magnetic state, whose order, uneven filling of the orbitals or slight distortion can give a site a gradient or an asymmetry that the structure's symmetry forbids. Where it makes a site's atoms differ, the largest is given. An NQR line leaves out the hyperfine field of that order, which would split it.", "The remaining notes are on the crystal's structure and ground state.", "r²SCAN can choose the wrong magnetic order, or give one to a crystal that really has none."], "caution": "Some of these results are doubtful; see the notes after them.", "structure": {"cell": {"a": 12.694, "b": 6.824, "c": 4.825, "beta": 93.22}, "sites": [["Tl", "2a", 0, 0, 0], ["Ag", "2d", 0, 0.5, 0.5], ["Ag", "4e", 0.25, 0.25, 0], ["Cl", "4i", 0.3254, 0, 0.7055], ["F", "4i", 0.164, 0, 0.1959], ["F", "8j", 0.0692, 0.2319, 0.7635]], "relaxed_in": "r²SCAN", "starting_structure": "a calculated one from the Alexandria database"}, "values": {"sites": {"Tl": {"Vzz_1e21_V_per_m2": 20.4, "asymmetry": 0.1}, "Ag1": {"Vzz_1e21_V_per_m2": 11.8, "asymmetry": 0.1}, "Ag2": {"Vzz_1e21_V_per_m2": 10.1, "asymmetry": 0.83}, "Cl": {"Vzz_1e21_V_per_m2": -17.3, "asymmetry": 0.64, "Vzz_axis": "at 80° to its shortest bond (to Ag)", "isotope": "35Cl", "quadrupole_coupling_size_MHz": 34.3, "highest_NQR_line_MHz": 18.3}, "F1": {"Vzz_1e21_V_per_m2": -6.05, "asymmetry": 0.54}, "F2": {"Vzz_1e21_V_per_m2": 11.0, "asymmetry": 0.66}}}, "ground_state": {"method": "r²SCAN", "program": "dft", "energy_above_hull_meV_per_atom": 48, "magnetic_order": "antiferromagnetic"}, "notes_on_the_results": {"notes": ["By Löwdin's projections, Cl's p orbital along the axis of Vzz holds 1.96 electrons, and the two across it 1.71 each on average. These counts move charge from anions to cations, so they compare only between sites with like neighbours, and to about 0.03 electron. In our tests such counts followed large changes of a gradient, but not always those of about 10%.", "Where the asymmetry is near 1, Vzz's sign and axis say little.", "The remaining notes are on the crystal's structure and ground state.", "Without a U, the gap in r²SCAN of a compound with moments on an open d shell can be several times too narrow."]}, "run_times": {"this_property": ["r²SCAN single point with electric field gradients, 2 runs (24 atoms, spin-polarised): 1.7 min (200 k-points) and 2.2 min (440 k-points) on 16 vCPUs (Intel Xeon).", "r²SCAN single point (24 atoms, 200 k-points, spin-polarised): 48 s on 16 vCPUs (AMD EPYC).", "Together these used 75 vCPU-minutes."]}}